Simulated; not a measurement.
{"formula": "CoGeTe", "space_group": "Pbca", "property": "point defect", "of": {"defect": "F on Te's site"}, "method": {"name": "HSE06 supercell at one k-point, with the atoms held where r²SCAN left them after a search in PBEsol, and corrected for its size", "program": "VASP 6.6.1, with our DFT code for the band gap and the permittivities, and pydefect 0.10.1 for the correction"}, "notes": ["Charges from +1 to −1 were calculated, in a supercell of 96 atoms whose images lie 12.4 Å apart. There, at one mean-value k-point, away from Γ, VASP relaxed 13 defect structures with PBEsol, and then, with r²SCAN, the best at each charge that the defect held. A relaxation stops, often at its first step in the second functional, once it is predicted to gain under 4 meV more in the first or 8 meV in the second, and that gain is counted. One that runs out of steps may have up to 50 meV left. The size correction (after Kumagai and Oba) uses a static permittivity of 31 to 33 by axis, from our DFT code's perturbation theory with r²SCAN. That functional gives this crystal a direct gap of only 0.34 eV, so the permittivity is a rough one, from a coarse k-mesh that avoids the points of high symmetry.", "VASP then ran HSE06 on three of the defect's structures and on the perfect cell, with the atoms held. Those are the states that were stable in r²SCAN or might become so, and the hybrid hasn't tested any other charge. The valence-band top is the perfect cell's highest level, moved by r²SCAN's step from its k-point to the true top, and the gap of 0.8 eV is HSE06's by our DFT code. These values leave out spin–orbit coupling, which hardly changes the ground state's gap."], "caution": "Some of these results are doubtful; see the notes after them.", "structure": {"cell": {"a": 6.168, "b": 6.208, "c": 11.128}, "sites": [["Co", "8c", 0, 0.1105, 0.1108], ["Ge", "8c", 0.1631, 0.2256, 0.9315], ["Te", "8c", 0.1184, 0.0093, 0.6755]], "relaxed_in": "r²SCAN", "starting_structure": "a calculated one from the Materials Project"}, "values": {"stable_charges": null, "transition_levels": null}, "ground_state": {"method": "r²SCAN", "program": "our DFT code", "energy_above_hull_meV_per_atom": 18, "magnetic_order": "none"}, "notes_on_the_results": {"notes": ["Its levels in HSE06 aren't settled, since not every run finished soundly.", "Counting from the valence-band top, the study from r²SCAN's energies, in the same gap, has (+1/0) at 0.21 eV.", "These further numbers aren't settled. HSE06 has only a state at a charge of +1, and so no level.", "The remaining notes are on the crystal's structure and ground state.", "The ground state's band edges weren't searched for again with spin–orbit coupling, so its gap with that may be too wide.", "In r²SCAN, a gap as narrow as this crystal's is often half the real one, or less."], "on_the_method": {"known_error": "Twenty donors' levels were 0.13 eV from measured ones on average, but the eight deeper than 0.1 eV were 0.3 off and the worst 1.2."}}, "run_times": {"this_property": ["Our DFT code, r²SCAN single point (24 atoms, 24 k-points): 14 s on 4 vCPUs (AMD EPYC).", "Our DFT code, HSE06 single point with band energies, 3 runs (24 atoms, 54 k-points): from 6.4 min (bands at 4 k-points) to 9.2 min (bands at 10 k-points) on 32 vCPUs (AMD EPYC), summing to 24 min.", "Our DFT code, HSE06 single point (24 atoms, 54 k-points): 3.9 min on 32 vCPUs (AMD EPYC).", "Our DFT code, r²SCAN single point with band energies (24 atoms, 75 k-points, bands at 4 k-points): 10 s on 16 vCPUs (AMD EPYC).", "Our DFT code, r²SCAN DFPT permittivity and Born charges with their ground state (24 atoms, 18 k-points): 14 min on 16 vCPUs (AMD EPYC).", "Our DFT code, r²SCAN DFPT Γ-point phonons with their ground state (24 atoms, 18 k-points): 1.7 h on 16 vCPUs (AMD EPYC).", "pydefect, finite-size charge corrections, 12 runs: 2 to 5 s each on 4 vCPUs, summing to 30 s.", "Its runs, timed or not, include those on the perfect crystal, and the semilocal search for the defect's structures."]}}